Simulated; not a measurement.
{"formula": "NiCu2Au2", "space_group": "C2/m", "property": "relaxed structure and formation energy", "method": {"name": "r²SCAN", "program": "our DFT code", "known_error": "On alloys and other crystals with few anions or none in our tests, it missed measured formation enthalpies by 0.05 eV per atom and volumes by 1.5% on average. Its competing phases and elements may have used any of our builds. Put on one zero, their energies agreed within 0.13 meV per atom in nine of ten, but about one magnetic run in fifty ended in another state."}, "notes": ["A learned potential took the relaxation's first steps, and DFT finished it. No distortion of lower symmetry was looked for, except any that an order of spins or orbitals brings, so the crystal may be unstable against one.", "The values with spin–orbit coupling rest on a further run, with no atom moved. All the others leave it out. In our tests on six compounds, our DFT code and VASP differed by 0.01 eV per atom on average in the coupling's effect on the formation energy.", "The hull is built from a list of measured and predicted phases of these elements, in the same method. Most of those were relaxed by a learned potential and then loosely by DFT, which in a few left the potential's cell as it was.", "In our tests the cohesive energies of 22 transition metals missed by 0.4 eV per atom on average, and a compound carries its elements' errors in proportion.", "The states at the Fermi level are averaged over about 0.1 eV.", "The formation energy is relative to ferromagnetic fcc Ni, fcc Cu and fcc Au.", "Our list of phases has no other structure of this formula, so none was compared."], "values": {"formation_energy_eV_per_atom": 0.031, "energy_above_hull_meV_per_atom": 75, "cohesive_energy_eV_per_atom": 3.83, "band_gap_eV": 0.0, "states_at_fermi_level_per_eV_per_atom": 0.44, "unenhanced_sommerfeld_coefficient_mJ_per_K2_per_mol_of_atoms": 1.03, "density_g_per_cm3": 14.01, "volume_Å3_per_atom": 13.74, "magnetic_order": "none", "formation_energy_with_spin_orbit_eV_per_atom": 0.014, "band_gap_with_spin_orbit_eV": 0.0, "states_at_fermi_level_with_spin_orbit_per_eV_per_atom": 0.45, "dimensions_of_bonding": 3, "is_polar": false, "nearest_neighbours_Å": {"Cu–Au": 2.6, "Ni–Au": 2.61}, "neighbours": {"Ni": "6 Au (4 at 2.61 and 2 at 2.74 Å) and 6 Cu (2 at 2.65 and 4 at 2.74 Å) [cuboctahedron]", "Cu": "6 Au at 2.60 to 2.73 Å, 3 Cu (2 at 2.61 and 1 at 2.69 Å) and 3 Ni (1 at 2.65 and 2 at 2.74 Å) [cuboctahedron]", "Au": "6 Cu at 2.60 to 2.73 Å, 3 Ni (2 at 2.61 and 1 at 2.74 Å) and 3 Au (1 at 2.75 and 2 at 2.77 Å) [cuboctahedron]"}, "shortest_distances_of_other_pairs_Å": {"Ni–Ni": 3.82}, "lowest_mixture_of_other_formulas": [{"formula": "CuAu", "space_group": "P4/mmm", "share_of_atoms": 0.8, "formation_energy_eV_per_atom": -0.055, "structure_is_from": "the Materials Project"}, {"formula": "Ni", "share_of_atoms": 0.2}], "energy_above_that_mixture_meV_per_atom": 75}, "structure": {"cell": {"a": 8.327, "b": 3.82, "c": 5.897, "beta": 132.88}, "sites": [["Ni", "2a", 0, 0, 0], ["Cu", "4i", 0.1982, 0, 0.591], ["Au", "4i", 0.4083, 0, 0.1987]], "relaxed_in": "r²SCAN", "before_relaxation": {"source": "a calculated one from the Alexandria database", "space_group": "C2/m", "cell": {"a": 8.583, "b": 3.804, "c": 6.077, "beta": 133.94}, "sites": [["Ni", "2a", 0, 0, 0], ["Cu", "4i", 0.202, 0, 0.5965], ["Au", "4i", 0.4096, 0, 0.2012]]}}, "notes_on_the_results": {"notes": ["No lower state came from starting with parallel or opposed spins. The first, coarse run had moments, which died in the relaxation."]}, "run_times": {"relaxation_and_ground_state": ["The learned potential PET-OMat, first guess at the structure, which DFT may not use (5 atoms): 14 s on 4 vCPUs (AMD EPYC).", "Our DFT code, r²SCAN single point, 8 runs (5 atoms): from 9 s (144 k-points, spin-polarised) to 22 s (500 k-points, spin-polarised, light settings) on 4 vCPUs (AMD EPYC), summing to 2.0 min.", "Our DFT code, r²SCAN single point, 4 runs (10 atoms, spin-polarised, light settings): from 11 s (240 k-points) to 29 s (288 k-points) on 16 vCPUs (AMD EPYC), summing to 69 s.", "Our DFT code, r²SCAN relaxation, 3 runs (5 atoms): from 16 s (560 k-points, spin-polarised, 5 steps) to 17 s (1,296 k-points, 4 steps) on 16 vCPUs (AMD EPYC), summing to 49 s.", "Our DFT code, r²SCAN single point with band energies (5 atoms, 640 k-points, bands at 814 k-points): 11 s on 16 vCPUs (AMD EPYC).", "Our DFT code, r²SCAN single point with density of states (5 atoms, 300 k-points, 2,400-point k-mesh for the density of states): 9 s on 16 vCPUs (AMD EPYC).", "Our DFT code, r²SCAN+SOC single point with density of states (5 atoms, 300 k-points, 2,400-point k-mesh for the density of states): 26 s on 16 vCPUs (AMD EPYC).", "Together these used 53 vCPU-minutes."]}}